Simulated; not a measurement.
{"material": "amorphous Zn₀.₆La₀.₄O₁.₂ on Si", "family": "amorphous insulators on silicon, germanium and other cubic channels", "design": {"channel": "Si", "host": "Zn", "guest": "La", "share": 0.4, "nitrogen": 0}, "what": "one cell of amorphous Zn₀.₆La₀.₄O₁.₂", "formula": "La20Zn30O60", "method": "Quenched from the melt with the learned potential PET-MAD, which also gave the vibrations, and relaxed with its cell in r²SCAN (our DFT code). The gap with vibrations is from one snapshot, so its difference from the gap at rest is noisy. A gap is at Γ. It passes over one filled level for every 20 anions, and up to as many empty ones that are spread over fewer than ten atoms. The optical permittivity is from r²SCAN in VASP.", "check_against_measurements": {"summary": "This method failed its check, against internal photoemission from one group on 12 channels and photoemission from seven groups on silicon. Between channels, a change in the insulator's conduction edge over the channel's valence edge was 0.68 eV off (root mean square), where 0.5 was allowed and predicting no change gives 0.70. A change of insulator was 0.69 eV off for electrons, against 0.64, and 0.87 for holes, against 0.92. Without silica, both were about twice as far off as predicting no change. Against internal photoemission, the conduction edges of insulators other than silica lay 0.5 eV too low on silicon, on average, and 0.5 eV too high on germanium. Barriers for holes were 0.7 eV too high on average, and Al₂O₃'s and HfO₂'s on silicon 0.9 to 2.3 eV too high. Nine of the alloy channels weren't compared, SiGe among them. The channel's gap, which the barrier for electrons subtracts, is unchecked, as are the density, the permittivity and the bonds.", "properties": {}}, "caveats": ["By our own rule, a cell is partly crystallised if its cations' strongest Bragg peak is over half a perfect crystal's. Glassy ones have 0.15 to 0.4 of it, and some lie between.", "The hybrid's gaps of these glasses can miss those of real films by about 2 eV either way. Silica's is 9.9 eV against a measured 8.9 (Afanas'ev and Stesmans, 2000)."], "quench_ps": 14.4, "partly_crystallised": false, "density_g_cm3": 5.833, "optical_permittivity_zz": 4.121, "gap_ev": {"r2scan": 2.615, "hse06": 3.702, "dielectric_dependent_pbe0": 4.366, "dielectric_dependent_pbe0_with_vibrations": 4.292}, "cations": {"La": {"anions_around": 6.7, "median_bond_angstrom": 2.493}, "Zn": {"anions_around": 4.1, "median_bond_angstrom": 1.985}}, "largest_force_left_ev_angstrom": 0.047, "structure_from_learned_potential": {"lattice_angstrom": [[11.803, 0.0, 0.0], [0.0, 11.803, 0.0], [0.0, 0.0, 11.803]], "sites_fractional": [["O", 0.511, 0.5111, 0.5287], ["La", 0.7133, 0.5449, 0.1801], ["O", 0.0728, 0.0168, 0.6526], ["O", 0.0572, 0.7028, 0.9202], ["La", 0.2707, 0.0735, 0.945], ["O", 0.0088, 0.728, 0.3891], ["La", 0.4459, 0.2502, 0.1931], ["O", 0.2524, 0.8647, 0.8786], ["O", 0.9179, 0.132, 0.4651], ["Zn", 0.2274, 0.0612, 0.6665], ["O", 0.4709, 0.6362, 0.3229], ["Zn", 0.3665, 0.8837, 0.4928], ["O", 0.8546, 0.4135, 0.1641], ["Zn", 0.6926, 0.2827, 0.7109], ["O", 0.6705, 0.699, 0.5295], ["O", 0.8578, 0.8912, 0.5389], ["O", 0.3858, 0.3761, 0.347], ["Zn", 0.7283, 0.0647, 0.227], ["La", 0.6045, 0.9489, 0.0302], ["O", 0.2393, 0.5498, 0.4602], ["Zn", 0.2947, 0.3913, 0.97], ["La", 0.7858, 0.7793, 0.3866], ["La", 0.4205, 0.843, 0.772], ["Zn", 0.9014, 0.7087, 0.9596], ["Zn", 0.594, 0.0853, 0.7945], ["O", 0.9891, 0.2238, 0.0901], ["O", 0.3658, 0.1104, 0.3317], ["O", 0.3392, 0.3619, 0.6369], ["La", 0.7343, 0.0773, 0.5437], ["Zn", 0.0859, 0.8586, 0.8638], ["O", 0.8937, 0.6052, 0.6052], ["O", 0.7122, 0.9857, 0.7327], ["Zn", 0.6724, 0.6982, 0.9177], ["O", 0.6687, 0.2176, 0.8787], ["O", 0.437, 0.3983, 0.8689], ["Zn", 0.3533, 0.4452, 0.5024], ["O", 0.8254, 0.5881, 0.3461], ["Zn", 0.9103, 0.9978, 0.3676], ["O", 0.3236, 0.2456, 0.0387], ["Zn", 0.3071, 0.8791, 0.1468], ["O", 0.0869, 0.5186, 0.2454], ["La", 0.4968, 0.5481, 0.7234], ["Zn", 0.4035, 0.2714, 0.7639], ["O", 0.5904, 0.7351, 0.782], ["O", 0.7918, 0.0506, 0.0721], ["Zn", 0.5119, 0.4811, 0.3601], ["O", 0.951, 0.8503, 0.7644], ["Zn", 0.8137, 0.8164, 0.1336], ["Zn", 0.1817, 0.3036, 0.6533], ["O", 0.4084, 0.7244, 0.6057], ["O", 0.8209, 0.636, 0.8364], ["O", 0.0883, 0.9951, 0.3542], ["O", 0.452, 0.8357, 0.1035], ["La", 0.7687, 0.7764, 0.6935], ["Zn", 0.1286, 0.8221, 0.3258], ["O", 0.3514, 0.5168, 0.0867], ["O", 0.6756, 0.7601, 0.2088], ["O", 0.2212, 0.8171, 0.4691], ["O", 0.2211, 0.0144, 0.1362], ["O", 0.8929, 0.4168, 0.9254], ["O", 0.5952, 0.3361, 0.0955], ["O", 0.2131, 0.7554, 0.1955], ["Zn", 0.5174, 0.0188, 0.3284], ["La", 0.035, 0.5349, 0.4774], ["Zn", 0.8726, 0.3364, 0.3044], ["O", 0.0622, 0.0131, 0.9317], ["La", 0.7841, 0.2541, 0.0529], ["Zn", 0.9153, 0.2802, 0.5733], ["La", 0.0423, 0.8275, 0.5814], ["O", 0.3938, 0.6481, 0.8692], ["O", 0.6555, 0.4237, 0.3332], ["O", 0.4762, 0.0084, 0.8879], ["Zn", 0.2573, 0.6771, 0.5643], ["O", 0.3673, 0.9899, 0.6182], ["O", 0.8474, 0.1937, 0.6951], ["La", 0.278, 0.5714, 0.2671], ["Zn", 0.9662, 0.6314, 0.2518], ["La", 0.913, 0.0424, 0.792], ["Zn", 0.5149, 0.6892, 0.4807], ["O", 0.2601, 0.1842, 0.7776], ["O", 0.1642, 0.4806, 0.9287], ["O", 0.5723, 0.1434, 0.4256], ["Zn", 0.6678, 0.2686, 0.3828], ["O", 0.5315, 0.1966, 0.6874], ["O", 0.0458, 0.3865, 0.6441], ["O", 0.9164, 0.3843, 0.4461], ["O", 0.7709, 0.2169, 0.2629], ["O", 0.5616, 0.0733, 0.1772], ["La", 0.0063, 0.0366, 0.1188], ["La", 0.406, 0.1835, 0.5211], ["La", 0.7393, 0.4961, 0.5181], ["Zn", 0.0704, 0.1025, 0.501], ["O", 0.205, 0.1813, 0.5356], ["O", 0.8833, 0.6588, 0.1147], ["O", 0.7598, 0.8233, 0.9757], ["O", 0.6322, 0.5533, 0.9782], ["O", 0.7216, 0.2912, 0.54], ["O", 0.7386, 0.9809, 0.363], ["La", 0.0286, 0.4145, 0.0716], ["La", 0.007, 0.5424, 0.7747], ["O", 0.4881, 0.8699, 0.3854], ["O", 0.1238, 0.6548, 0.6534], ["La", 0.2368, 0.6702, 0.9785], ["Zn", 0.7589, 0.482, 0.8653], ["Zn", 0.4722, 0.5514, 0.9872], ["Zn", 0.2267, 0.0514, 0.3025], ["Zn", 0.5607, 0.3228, 0.9392], ["Zn", 0.5161, 0.7769, 0.2455], ["O", 0.9167, 0.8954, 0.2304], ["O", 0.6719, 0.4488, 0.7318]]}, "structure_after_r2scan": {"lattice_angstrom": [[11.711, 0.164, -0.027], [0.164, 11.515, -0.018], [-0.027, -0.018, 12.034]], "sites_fractional": [["O", 0.5134, 0.4984, 0.5214], ["La", 0.7012, 0.5512, 0.1888], ["O", 0.1065, 0.9994, 0.6488], ["O", 0.0628, 0.7109, 0.9097], ["La", 0.2638, 0.0769, 0.9371], ["O", 0.9999, 0.741, 0.3871], ["La", 0.4512, 0.2262, 0.2096], ["O", 0.2533, 0.8736, 0.8671], ["O", 0.9241, 0.1181, 0.5037], ["Zn", 0.2514, 0.0607, 0.6603], ["O", 0.4818, 0.6195, 0.3131], ["Zn", 0.3633, 0.9149, 0.4651], ["O", 0.8464, 0.4175, 0.1654], ["Zn", 0.6884, 0.2819, 0.7222], ["O", 0.6688, 0.6943, 0.5269], ["O", 0.8369, 0.8826, 0.5513], ["O", 0.3798, 0.3651, 0.3498], ["Zn", 0.7448, 0.0468, 0.2054], ["La", 0.5866, 0.9279, 0.0287], ["O", 0.2374, 0.5615, 0.449], ["Zn", 0.2951, 0.3932, 0.9683], ["La", 0.7778, 0.7933, 0.3883], ["La", 0.422, 0.8423, 0.7577], ["Zn", 0.9083, 0.7203, 0.9536], ["Zn", 0.5766, 0.0864, 0.801], ["O", 0.0036, 0.2426, 0.0989], ["O", 0.3677, 0.0629, 0.3559], ["O", 0.337, 0.3744, 0.637], ["La", 0.7363, 0.0682, 0.5714], ["Zn", 0.0856, 0.8741, 0.8498], ["O", 0.8938, 0.6018, 0.6055], ["O", 0.6924, 0.9736, 0.7454], ["Zn", 0.6788, 0.6896, 0.9168], ["O", 0.6492, 0.2125, 0.8896], ["O", 0.4405, 0.4008, 0.8688], ["Zn", 0.3492, 0.4544, 0.4997], ["O", 0.8239, 0.5961, 0.3428], ["Zn", 0.895, 0.0518, 0.3604], ["O", 0.3587, 0.2429, 0.0221], ["Zn", 0.3019, 0.8888, 0.1557], ["O", 0.0865, 0.5218, 0.2462], ["La", 0.4902, 0.5408, 0.716], ["Zn", 0.4054, 0.2787, 0.7608], ["O", 0.5899, 0.727, 0.786], ["O", 0.81, 0.0646, 0.0424], ["Zn", 0.5165, 0.4568, 0.3613], ["O", 0.9398, 0.8613, 0.7692], ["Zn", 0.8145, 0.815, 0.1301], ["Zn", 0.1837, 0.3012, 0.6543], ["O", 0.4092, 0.7089, 0.6058], ["O", 0.8298, 0.6289, 0.8409], ["O", 0.0741, 0.0127, 0.3429], ["O", 0.4374, 0.8194, 0.1026], ["La", 0.764, 0.7627, 0.6928], ["Zn", 0.1243, 0.8308, 0.3325], ["O", 0.3492, 0.522, 0.0788], ["O", 0.6707, 0.7691, 0.2005], ["O", 0.221, 0.8353, 0.4674], ["O", 0.2327, 0.038, 0.1392], ["O", 0.8798, 0.3976, 0.9301], ["O", 0.5865, 0.3214, 0.113], ["O", 0.2077, 0.7657, 0.2025], ["Zn", 0.5551, 0.0058, 0.3415], ["La", 0.0343, 0.5363, 0.4735], ["Zn", 0.8869, 0.3431, 0.2987], ["O", 0.0569, 0.0174, 0.9398], ["La", 0.7768, 0.2676, 0.0473], ["Zn", 0.9118, 0.2731, 0.5843], ["La", 0.0308, 0.8354, 0.5857], ["O", 0.3922, 0.6485, 0.8637], ["O", 0.6688, 0.4129, 0.3335], ["O", 0.4649, 0.004, 0.8905], ["Zn", 0.2559, 0.6912, 0.5545], ["O", 0.3942, 0.9936, 0.6081], ["O", 0.8335, 0.1842, 0.7175], ["La", 0.2809, 0.5715, 0.2601], ["Zn", 0.9633, 0.6391, 0.2534], ["La", 0.8635, 0.0365, 0.8456], ["Zn", 0.5121, 0.6893, 0.4742], ["O", 0.2661, 0.1884, 0.772], ["O", 0.1607, 0.4802, 0.9259], ["O", 0.5568, 0.1744, 0.3852], ["Zn", 0.6993, 0.2517, 0.3799], ["O", 0.5361, 0.2, 0.6835], ["O", 0.0396, 0.3785, 0.6474], ["O", 0.9229, 0.3783, 0.4442], ["O", 0.8197, 0.1873, 0.2716], ["O", 0.5782, 0.0498, 0.1777], ["La", 0.0113, 0.0538, 0.1244], ["La", 0.4161, 0.1947, 0.5154], ["La", 0.739, 0.4913, 0.5144], ["Zn", 0.0835, 0.0935, 0.5082], ["O", 0.2144, 0.184, 0.5324], ["O", 0.8938, 0.6629, 0.1088], ["O", 0.7602, 0.8252, 0.9728], ["O", 0.6371, 0.5485, 0.9868], ["O", 0.7316, 0.2794, 0.5399], ["O", 0.7223, 0.999, 0.3797], ["La", 0.0197, 0.4356, 0.0677], ["La", 0.0161, 0.5435, 0.7683], ["O", 0.5005, 0.853, 0.3878], ["O", 0.1229, 0.6556, 0.6427], ["La", 0.2421, 0.6827, 0.9742], ["Zn", 0.7563, 0.477, 0.8614], ["Zn", 0.4746, 0.5453, 0.9777], ["Zn", 0.221, 0.0572, 0.3053], ["Zn", 0.5208, 0.2869, 0.9674], ["Zn", 0.5094, 0.7696, 0.2432], ["O", 0.8787, 0.9292, 0.2274], ["O", 0.6759, 0.4518, 0.7249]]}, "run_times": ["r²SCAN and HSE06 on the channel's crystal in our DFT code (8 atoms): 26 s on 16 vCPUs (Intel Xeon).", "melt, quench and vibrations of the glass with PET-MAD, 6 runs (110 atoms): 970 to 1,112 s each on 4 vCPUs (Intel Xeon).", "r²SCAN relaxation of the glass in our DFT code, 6 runs (110 atoms): 171 to 630 s each on 16 vCPUs (AMD EPYC, Intel Xeon).", "levels of the glass in our DFT code, once with HSE06 and twice with dielectric-dependent PBE0, 6 runs (110 atoms): 381 to 832 s each on 16 vCPUs (AMD EPYC).", "melt and quench of the insulator on the channel with PET-MAD, 10 runs (225 atoms): 616 to 3,151 s each on 16 vCPUs (AMD EPYC, Intel Xeon).", "r²SCAN relaxation of the stack in our DFT code, 10 runs (225 atoms): 190 to 814 s each on 16 vCPUs (AMD EPYC, Intel Xeon)."]}